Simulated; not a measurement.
{"formula": "ThPoS", "space_group": "Pnma", "property": "effective masses", "method": {"name": "r²SCAN+rVV10 without spin–orbit coupling or phonons, as the bare bands' conductivity masses, averaged over each edge's carriers at 300 K", "program": "The DFT code and BoltzTraP2 26.3.1", "known_error": "We have no test on the bands of thorium, whose masses depend strongly on the functional."}, "notes": ["A carrier's mass is the harmonic mean over directions.", "The distance to the next band is the least at one k-point, among the states within 0.1 eV of the edge.", "In reality an actinide's 5f bands are much changed by spin–orbit coupling and by correlation, which are left out, so the figures for any edge that is made of them are only a rough guide.", "Coordinates of k are in the reciprocal axes of the conventional cell.", "The remaining notes are on the crystal's structure and ground state.", "Nearly all the compounds of Po from which the hull is built are copies of like elements' compounds, so a missing competing phase is likelier than usual.", "Without spin–orbit coupling, the gap in r²SCAN+rVV10 of a compound of Pb, Bi or Po can be far wider than the real one, as it is in PbTe and Bi₂Te₃.", "With spin–orbit coupling a gap in r²SCAN+rVV10 is usually too narrow, so it needn't be nearer the real one than the gap without."], "caution": "Some of these results are doubtful; see the notes after them.", "structure": {"cell": {"a": 7.971, "b": 4.53, "c": 9.123}, "sites": [["Th", "4c", 0.2056, 0.25, 0.1194], ["Po", "4c", 0.4743, 0.25, 0.8372], ["S", "4c", 0.3532, 0.25, 0.4312]], "relaxed_in": "r²SCAN+rVV10", "starting_structure": "a guess, made by putting other elements into another crystal's structure, with its cell estimated from like compounds, by learned potentials and a fit to DFT's volumes"}, "values": {"electron_mass_mₑ": 0.89, "electron_masses_by_direction_mₑ": {"along b": 0.76, "along a": 0.96, "along c": 0.99}, "electron_density_of_states_mass_mₑ": 1.2, "effective_density_of_conduction_states_at_300_K_per_cm3": 3.3e+19, "conduction_bottom_at": "near k = (0.07, 0, 0)", "distance_to_the_next_conduction_band_eV": 0.51, "hole_mass_mₑ": 0.44, "hole_masses_by_direction_mₑ": {"along c": 0.31, "along b": 0.39, "along a": 0.97}, "hole_density_of_states_mass_mₑ": 0.49, "effective_density_of_valence_states_at_300_K_per_cm3": 8.5e+18, "valence_top_at": "Γ", "distance_to_the_next_valence_band_eV": 0.17}, "ground_state": {"method": "r²SCAN+rVV10", "program": "dft", "energy_above_hull_meV_per_atom": 0, "magnetic_order": "none"}, "notes_on_the_results": {"notes": ["Spin–orbit coupling, which is left out, takes much of HSE06's gap, so the real masses may be far from these, and even several times lighter.", "Spin–orbit coupling may invert these bands, which would make these masses false.", "The remaining notes are on the crystal's structure and ground state.", "Spin–orbit coupling takes the ground state's density of states at the Fermi level from 0.00 to 0.02 per eV per atom."]}, "run_times": {"this_property": ["r²SCAN+rVV10 single point with band energies, 6 runs (12 atoms, 72 k-points): from 20 s (bands at 40 k-points) to 1.8 min (bands at 320 k-points) on 16 vCPUs (Intel Xeon), summing to 6.2 min.", "r²SCAN+rVV10 single point with band energies (12 atoms, 72 k-points, bands at 1 k-point): 45 s on 4 vCPUs (Intel Xeon).", "BoltzTraP2, band interpolation and Boltzmann transport (12 atoms, 5 bands, 657 irreducible k-points): 17 s on 4 vCPUs (AMD EPYC).", "Together these used 1.7 vCPU-hours."]}}